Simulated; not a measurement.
{"formula": "Sc2Mo4Ni3C3", "space_group": "C2/c", "property": "plasma frequency and Fermi velocity", "method": {"name": "r²SCAN", "program": "The DFT code and BoltzTraP2 26.3.1", "known_error": "In our tests on 28 metals, its plasma frequencies missed the measured ones by 13% in the median and were mostly too high, most of all in the magnets Fe and FeSn, at 1.7 and 2.6 times the measured."}, "notes": ["BoltzTraP2 interpolated the bands from 4016 irreducible k-points. The sums over the Fermi surface are at 300 K, without spin–orbit coupling. The plasma frequency is Drude's, unscreened. All electrons are taken to have one mean free path λ, which isn't calculated. Correlations that make electrons heavier are left out.", "These are the figures of the magnetic order that is given, and can change much with that order."], "caution": "The crystal's structure or ground state is in some doubt; see the notes after the results.", "structure": {"cell": {"a": 9.103, "b": 5.25, "c": 13.337, "beta": 103.62}, "sites": [["Sc", "8f", 0.0399, 0.0824, 0.8776], ["Mo", "8f", 0.1107, 0.4037, 0.0853], ["Mo", "8f", 0.2276, 0.4206, 0.4148], ["Ni", "4e", 0, 0.4179, 0.25], ["Ni", "8f", 0.2463, 0.1579, 0.2524], ["C", "4c", 0.25, 0.25, 0], ["C", "8f", 0.0839, 0.2511, 0.5001]], "relaxed_in": "r²SCAN", "starting_structure": "a calculated one from the Open Quantum Materials Database"}, "values": {"plasma_frequency_eV": 2.21, "rms_fermi_velocity_1e5_m_per_s": 1.91, "resistivity_times_mean_free_path_1e-16_ohm_m2": 20.6, "lowest_plasma_frequency_eV": 1.95, "highest_plasma_frequency_eV": 2.38, "resistivity_times_mean_free_path_along_best_axis_1e-16_ohm_m2": 18.0, "resistivity_times_mean_free_path_along_worst_axis_1e-16_ohm_m2": 25.4, "spin_polarisation_of_current_percent": 9}, "ground_state": {"method": "r²SCAN", "program": "dft", "energy_above_hull_meV_per_atom": 70, "magnetic_order": "ferromagnetic", "kind_of_order_is_decided_in_this_method": false}, "notes_on_the_results": {"notes": ["The plasma frequency is 2.38 eV at 3° from [10−1], 2.27 at 25° from [101] and 1.95 along b, with a root mean square of 2.21.", "The resistivity times λ is 18.0 × 10⁻¹⁶ Ω m² along [10−1], 19.8 at 23° from [101] and 25.4 along b, with a harmonic mean of 20.6.", "The mean plasma frequency is 1.63 eV for the majority spin and 1.49 eV for the minority spin, which add in squares. In these sums the two spins have 0.33 and 0.33 states per eV and atom, with root-mean-square velocities of 2.00 and 1.81 × 10⁵ m/s. With one relaxation time, the current's spin polarisation is 9%, in favour of the majority spin.", "The remaining notes are on the crystal's structure and ground state.", "The magnetic order is undecided, since the lowest states are too close to rank with confidence. DFT often gives a metal weak moments that the real one lacks, so this one's may not be real."]}, "run_times": {"this_property": ["r²SCAN single point with band energies, 25 runs (24 atoms, 300 k-points, spin-polarised): from 1.9 min (bands at 294 k-points) to 7.2 min (bands at 320 k-points) on 16 vCPUs (Intel Xeon), summing to 96 min.", "BoltzTraP2, band interpolation and Boltzmann transport, 4 runs (24 atoms): from 6 s (24 bands, 70 irreducible k-points) to 19 s (25 bands, 1,469 irreducible k-points) on 4 vCPUs (AMD EPYC), summing to 39 s.", "BoltzTraP2, band interpolation and Boltzmann transport (24 atoms, 25 bands, 4,016 irreducible k-points): 44 s on 32 vCPUs (AMD EPYC).", "Together these used 26 vCPU-hours."]}}